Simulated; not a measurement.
{"formula": "Tl3VO4", "space_group": "Imm2", "property": "spontaneous polarisation and its reversal", "method": {"name": "r²SCAN, by the Berry phase along a path from a relaxed non-polar structure, at 0 K", "program": "The DFT code, with our own scripts for that structure, the path, the branch and the barrier", "known_error": "The error of these figures isn't known, since our tests against measurement counted no such run."}, "notes": ["Of two far references that were found, DFT was given only the one that a learned potential, PET-OMat, chose after relaxing each itself. No value here is the potential's.", "References were sought only in the crystal's primitive cell. An antipolar order that needs a larger cell wasn't tried, and could lie far lower, even below the crystal.", "The search can miss a real ferroelectric, as in our tests it did NaNO₂, which reverses by turning its groups.", "Spin–orbit coupling, which the path leaves out, may narrow the gap along it, and if it closes the gap the polarisation doesn't hold.", "The remaining notes are on the crystal's structure and ground state.", "A real form can lie above another if it is made at high pressure or temperature. DFT can also misrank two forms, as r²SCAN puts rutile above anatase, and hcp Co above bcc.", "In our tests on thirteen oxides of pentavalent V, the gap in r²SCAN was from 13% narrower than the measured one to 30% wider, and more often wider.", "With spin–orbit coupling a gap in r²SCAN is usually too narrow, so it needn't be nearer the real one than the gap without."], "caution": "Some of these results are doubtful; see the notes after them.", "structure": {"cell": {"a": 5.881, "b": 8.235, "c": 6.497}, "sites": [["Tl", "2a", 0, 0, 0], ["Tl", "4d", 0, 0.2351, 0.4724], ["V", "2b", 0, 0.5, 0.9577], ["O", "4c", 0.2545, 0, 0.311], ["O", "4d", 0, 0.3289, 0.1058]], "relaxed_in": "r²SCAN", "starting_structure": "a calculated one from the Materials Project"}, "values": {"spontaneous_polarisation_μC_per_cm2": null, "switching_barrier_upper_bound_meV_per_atom": null, "polar_well_depth_upper_bound_meV_per_atom": null, "ideal_switching_field_upper_bound_MV_per_cm": null}, "ground_state": {"method": "r²SCAN", "program": "dft", "energy_above_hull_meV_per_atom": 7, "magnetic_order": "none"}, "notes_on_the_results": {"notes": ["This run failed a check, so its figures are only in these notes, as calculated, and aren't given as values. The route that was found is so long and so high that it says little of the crystal's own polarisation.", "The polarisation came out as 3.1 μC/cm², along +c. The polarisation is the change from the reference, a non-polar structure halfway to the reversed crystal, on the one branch that the Berry phase follows over 10 points of a path from there to the crystal, which are interpolated and not relaxed. It is the charge that this route carries, and one that moves other atoms, or turns whole molecules, can give another size or the opposite sign.", "Relaxed with its symmetry held, the reference has space group Immm, and came out 559 meV per atom above the crystal.", "With its own axes and origin, it has a = 5.511 Å, b = 6.303 Å and c = 8.675 Å, with Tl at 2a (0, 0, 0), Tl at 4j (0.5, 0, 0.237), V at 2c (0.5, 0.5, 0), O at 4h (0, 0.2866, 0.5) and O at 4i (0, 0, 0.2963).", "From the reference to the crystal, the crystal's sites move along the polarisation by Tl1 +0.27, Tl2 +0.09, V 0.00, O1 −0.96 and O2 +0.96 Å, measured from the mean of the O atoms.", "Barrier to reversal: 559 meV per atom, since the reference is the top of the path. Another route could be easier.", "No switching field is given, since the polarisation, as interpolated over 8 even steps, grows only slowly along part of the path, or falls there.", "The path has a gap at every point that was calculated, and the reference's is 0.35 eV.", "The search found only far references, which take a large shear, or a shift of over 1.2 Å for some atom or 0.56 Å as a root mean square. A real crystal may well not switch by so long a route.", "A path with a barrier of over 300 meV per atom doesn't show that a field could reverse the crystal.", "The remaining notes are on the crystal's structure and ground state.", "The crystal lies 7 meV per atom above another structure of this formula, one from our own calculations in space group P6_3."]}, "run_times": {"this_property": ["The learned potential PET-OMat, screening of polarisation-switching paths (8 atoms, 2 paths): 16 s on 4 vCPUs (Intel Xeon).", "r²SCAN relaxation, 2 runs (8 atoms): 36 s (128 k-points, 6 steps) and 40 s (4×4×4 k-mesh, 9 steps) on 4 vCPUs (Intel Xeon).", "r²SCAN relaxation (8 atoms, 288 k-points, 4 steps): 7 s on 16 vCPUs (AMD EPYC).", "r²SCAN single point with band energies, 2 runs (8 atoms, 144 k-points): 10 s (bands at 142 k-points) and 12 s (bands at 15 k-points) on 4 vCPUs (Intel Xeon).", "r²SCAN single point with Berry-phase polarisation, 10 runs (8 atoms, 8×8×8 k-mesh): 22 to 32 s each on 4 vCPUs (AMD EPYC), summing to 4.8 min.", "Together these used 29 vCPU-minutes."]}}